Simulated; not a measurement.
{"defect": "interstitial H", "place": "4.9 Å into the GaN from interface 2, the N face, (000-1), of GaN under Si₃N₄", "stack": "Si₃N₄ on the polar faces of GaN", "series": ["interstitial H in a stack of Si₃N₄ on the polar faces of GaN, by its depth at interface 1, the Ga face, (0001), of GaN under Si₃N₄"], "model": "The clean cell has 292 atoms and is 11.5 × 11.5 Å in the plane. It repeats 12 Å of GaN and 11 Å of amorphous Si₃N₄, with no vacuum. In the plane the GaN has r²SCAN's lattice constant (a = 3.184 Å). The film is one small network of about 3.0 g/cm³, which stands in for the glass. 10% of its atoms are H, which its band edges and permittivity leave out. Interface 1 has 13 Ga–N bonds to the film. Interface 2 has seven N–Si bonds to the film, with three threefold N atoms left unbonded to it. Both faces' bonding was chosen by counting electrons, to fill every bond and to offset the crystal's polarisation. In r²SCAN the highest filled level, which lies mostly on N in the film, is 0.4 eV over the channel's valence edge. The cell has one twofold N atom, five fourfold N atoms and one fivefold Si atom. The cell is one of 48 networks that were annealed by switching bonds under a model of springs, with 21 H atoms on chosen sorts of site. The learned potential PET-MAD relaxed the lowest, and r²SCAN chose among eight for a low energy, a clean gap, a small field in the channel and a usual density. The cell was aged until 47 anneals and pushes with PET-MAD proposed nothing that r²SCAN put 0.01 eV lower. r²SCAN then relaxed its atoms and its period. A real interface has many local structures, and this is only one.", "method": "Plane-wave PAW DFT in our DFT code, with waves that fade out about a cutoff of 510 eV and end at 561, the one k-point (¼, ¼, ¼) and 0.01 eV of Gaussian smearing. The meta-GGA r²SCAN and the screened hybrid HSE06 each relaxed all the atoms, at a fixed lattice. The learned potential PET-MAD, which knows no charge, relaxed 70 starts near this site and proposed 32 forms. Rough neutral single points, and then the relaxed states' orbitals, suggested which charges could be stable with the Fermi level between about 0.0 and 3.5 eV on HSE06's scale below. No charge past ±4 was tried, nor past ±2 in a cell that differs from the clean one only by an O atom or an added H. r²SCAN relaxed the likeliest forms, and some that were built by rule, with the charge +1, 0 or −1. In each charge that it held, it also relaxed any new form among the lowest two that another learned potential found from those forms and 32 or more distortions. That search had two rounds, whose starts and forms are counted together, repeats included. The second had more and other distortions, and handed up to twice as many forms to r²SCAN. HSE06 relaxed the lowest of them and further starts, with the charge +1, 0 or −1. Each charge's lowest state was then solved again, in every functional, with a free spin and a search for lower electronic states. A charge counts only if it stays at the defect. Its periodic images are removed by this study's own solution of Komsa and Pasquarello's model, with a Gaussian charge and a fitted dipole between layers of calculated permittivity, lined up at the far atoms. As a check, HSE06 relaxed each state again in a cell of twice the area, without that search. A layer's band edges are calculated apart, in the same functional on a k-mesh, and lined up by the potential at its inner atoms. They are the bulk material's, and lack a thin layer's confinement, though a monolayer's are those of the lone sheet. A crystal's have r²SCAN's shift from spin–orbit coupling, which nothing else has, and a glass's lie in the tails of its bands. No energy has vibrations or temperature.", "known_errors": "Against 10 measured levels of dangling bonds at Si and SiC under SiO₂, HSE06 was 0.58 eV off on average (28% of the gap). That failed our check, as it did no better between like cases than predicting no change. On Si its +1/0 levels were on average 0.31 eV too low (28%), and its 0/−1 levels 0.13 eV too high (12%). On SiC those of a C adatom over a second-layer C, which may not be the measured centre, were 2.01 eV too high (62%). On the hollow site, which was tried afterwards, its +1/0 level was 0.43 eV too low (13%), and its 0/−1 level 0.92 eV too high (28%). Against 46 measured levels of main-group defects in bulk crystals, placed in the middle of such stacks' channels, HSE06 gave a value for 43, and was 0.13 eV off on average (7% of the gap). That missed our marks, but beat predicting no change between like cases. Against 24 measured levels of transition metals placed likewise, HSE06 was 0.18 eV off on average (13% of the gap). That passed our check. Against 9 measured levels in insulators, which are less surely assigned, HSE06 gave a value for 7, and was 0.54 eV off on average (8% of the insulator's calculated gap), mostly too low. That missed our marks, but beat predicting no change between like cases. Against 36 measured valence offsets at insulators, HSE06 was 0.73 eV off on average (36% of their size), mostly too low. That missed our marks, but beat predicting no change between like cases. HSE06's isotropic hyperfine couplings were a median of 22% from 9 measured ones. That missed our marks, but beat predicting no change between like cases. This stack's HSE06 barrier for holes from amorphous Si₃N₄ into GaN, at its (0001) face, is 0.10 eV (23%) over the median of 4 laboratories' measurements, which span 1.6 eV. This stack's HSE06 barrier for holes from GaN into amorphous Si₃N₄, at its (000-1) face, is 0.51 eV (11% of the latter layer's calculated gap) under the median of 2 laboratories' measurements. At the nitride's K centre (a dangling bond on Si with three N behind it), HSE06 had the neutral's spin on that Si, as measured, at 6 of 6 sites, and the measured negative U at 2 of 6 sites (with no value at 1). The mean of its two levels was 1.22 eV too low (27% of the gap). This is no independent check. A 4×4 k-mesh moved r²SCAN's formation energies of seven defects by up to 0.03 eV (about 1%) in a stack on Si that is 12 Å wide, and a Si vacancy's by 0.18 eV (about 5%) in one of 11 Å. The search for forms had one round unless the method says two, and it can miss a lower one, above all in a glass. After one round, a harder search put some charge over 0.1 eV lower in r²SCAN in 18 of 70 random defects, by 0.55 eV on average (19% of those formation energies) and up to 1.3. After two, a third round did so in 8 of 50 others, by 0.47 eV on average (23% of those formation energies) and up to 1.0. A state with fewer than two unpaired electrons had our DFT code's light search for lower electronic states, and its standard one lowered none of 180 such states. In 139 defects, VASP's r²SCAN levels on the same structures differed by 0.02 eV on average (0.8% of the first layer's HSE06 gap).", "notes": ["In HSE06 the valence band of amorphous Si₃N₄ reaches into the gap of GaN, to 0.25 eV, so a level or a Fermi level under that lies in that band.", "At a level outside the gap of GaN, one of the two charges would in time give its carrier to those bands. It stays at the defect here, since this thin cell's gap is wider or its own atoms hold it."], "conventions": "Edges, levels and orbitals count from each functional's own valence edge of GaN, where that layer comes nearest to the defect. A formation energy has the Fermi level there, and exchanges atoms with H₂ molecules. Atoms keep their numbers in the clean stack. The near atoms' places count from the defect's centre, with z across the layers. Each is at its periodic image nearest that, so a bond may cross the cell's edge. An IAO charge is an atom's charge in our DFT code's intrinsic atomic orbitals. A distortion includes any shift of whole layers against each other, which so small a cell can exaggerate.", "band_edges_eV": {"HSE06": {"GaN": {"valence": 0.0, "conduction": 3.21}, "amorphous Si₃N₄": {"valence": 0.25, "conduction": 4.7}}, "HISS": {"GaN": {"valence": 0.0, "conduction": 4.06}, "amorphous Si₃N₄": {"valence": 0.19, "conduction": 5.47}}, "TASK": {"GaN": {"valence": 0.0, "conduction": 3.11}, "amorphous Si₃N₄": {"valence": 0.32, "conduction": 4.83}}, "r²SCAN": {"GaN": {"valence": 0.0, "conduction": 2.36}, "amorphous Si₃N₄": {"valence": 0.35, "conduction": 3.9}}, "G₀W₀ from HSE06, in the bulk crystal, on HSE06's scale, with no like correction to the defect's levels": {"known_error": "G₀W₀'s edges aren't shown to be better than the hybrids'. It has no vertex terms or vibrations, its gap of Si is 1.41 eV, or 26% over the 1.12 measured at room temperature, and a start from r²SCAN made seven crystals' gaps 6 to 15% narrower.", "GaN": {"valence": -0.8, "conduction": 3.11}}}, "lowest held charges as the Fermi level rises through the gap of GaN": {"HSE06": ["+1"], "HISS": ["+1", "−1"], "TASK": ["+1", "−1"], "r²SCAN": ["+1"]}, "charge_transition_levels": [{"charges": "+1/0", "eV": {"HSE06": 4.46, "HISS": 5.06, "TASK": 4.04, "r²SCAN": 3.72}, "against GaN": {"over the conduction edge": ["HSE06", "HISS", "TASK", "r²SCAN"]}, "in_HSE06": {"both_charges_can_be_the_lowest": false, "mass_weighted_distortion_angstrom_root_u": 7.4, "note": "The two charges differ in their bonds, so the distortion and any relaxation energy include that rebonding, which may have a barrier.", "from the edges of GaN, eV": {"over_valence": 4.46, "under_conduction": -1.25}, "from the edges of amorphous Si₃N₄, eV": {"over_valence": 4.21, "under_conduction": 0.24}, "eV in a cell of twice the area": 4.43}}, {"charges": "+1/−1", "eV": {"HSE06": 3.23, "HISS": 3.73, "TASK": 2.75, "r²SCAN": 2.6}, "against GaN": {"over the conduction edge": ["HSE06", "r²SCAN"], "in the gap": ["HISS", "TASK"]}, "in_HSE06": {"both_charges_can_be_the_lowest": true, "mass_weighted_distortion_angstrom_root_u": 8.1, "note": "The two charges differ in their bonds, so the distortion and any relaxation energy include that rebonding, which may have a barrier.", "from the edges of GaN, eV": {"over_valence": 3.23, "under_conduction": -0.02}, "from the edges of amorphous Si₃N₄, eV": {"over_valence": 2.98, "under_conduction": 1.46}, "eV in a cell of twice the area": 3.21}}, {"charges": "0/−1", "eV": {"HSE06": 2.01, "HISS": 2.41, "TASK": 1.46, "r²SCAN": 1.48}, "against GaN": {"in the gap": ["HSE06", "HISS", "TASK", "r²SCAN"]}, "in_HSE06": {"both_charges_can_be_the_lowest": false, "mass_weighted_distortion_angstrom_root_u": 2.2, "from the edges of GaN, eV": {"over_valence": 2.01, "under_conduction": 1.21}, "from the edges of amorphous Si₃N₄, eV": {"over_valence": 1.75, "under_conduction": 2.69}, "at the fixed atoms of charge 0": {"vertical_level_eV": 3.09, "relaxation_energy_eV": 1.08}, "at the fixed atoms of charge −1": {"vertical_level_eV": 1.12, "relaxation_energy_eV": 0.88}, "eV in a cell of twice the area": 2.0}}], "U = E(q+1) + E(q−1) − 2E(q), in eV, by q": {"0": {"HSE06": -2.45, "HISS": -2.65, "TASK": -2.58, "r²SCAN": -2.24}}, "charge_states": [{"charge": "+1", "formation_energy_eV": {"HSE06": -1.45, "HISS": -1.92, "r²SCAN": -0.8}, "in_HSE06": {"net_spin_moment_mu_B": 0, "atoms": [{"atom": "H293", "bonds_angstrom": {"N65": 1.006}, "iao_charge": 0.25}, {"atom": "Ga50", "bonds_angstrom": {"N36": 1.914, "N38": 1.916, "N33": 1.928, "N5": 2.027}, "bond_angles_degrees": [93.4, 93.6, 93.8, 118.5, 119.3, 121.1], "iao_charge": 0.84, "iao_charge_in_the_clean_stack": 0.86}, {"atom": "N65", "bonds_angstrom": {"H293": 1.006, "Ga81": 1.95, "Ga83": 1.95, "Ga78": 1.956}, "bond_angles_degrees": [99.7, 106.0, 106.4, 113.9, 114.3, 114.8], "iao_charge": -0.8, "iao_charge_in_the_clean_stack": -0.85}], "new_bonds_angstrom": {"N5–Ga50": 2.03, "N65–H293": 1.01}, "broken_bonds_angstrom": {"Ga50–N65": 2.99}, "largest_move_of_a_host_atom_angstrom": {"within 5 Å": 0.78, "beyond": 0.13}, "included_correction_for_periodic_images_eV": 0.08, "near_atoms_angstrom": {"H293": [-0.43, -1.85, 0.27], "Ga56": [1.8, 0.54, -0.86], "Ga51": [-1.32, 1.32, -0.89], "N66": [-1.31, 1.32, 1.05], "N71": [1.79, 0.53, 1.07], "N65": [-0.42, -1.77, 1.27], "N39": [0.47, 1.81, -1.52], "Ga50": [-0.4, -1.71, -1.71], "N36": [-1.79, -0.4, -1.63], "N38": [1.44, -1.21, -1.6], "Ga81": [-1.77, -0.43, 1.73], "Ga84": [0.46, 1.81, 1.71], "Ga83": [1.4, -1.24, 1.74], "Ga48": [-3.5, -0.95, -0.9], "Ga53": [2.67, -2.52, -0.9], "N63": [-3.5, -0.97, 1.04], "Ga57": [0.91, 3.61, -0.86], "N33": [-0.88, -3.57, -1.54], "Ga78": [-0.88, -3.6, 1.77], "N5": [-0.39, -1.76, -3.74]}}, "change of HSE06's formation energy in a cell of twice the area, eV": 0.03, "higher_forms_without_the_electronic_search": {"r²SCAN": [{"eV_higher": 0.83, "net_spin_moment_mu_B": 0, "new_bonds_angstrom": {"N65–H293": 1.02, "Ga78–H293": 1.88}, "broken_bonds_angstrom": {"N65–Ga78": 2.64}}, {"eV_higher": 0.94, "net_spin_moment_mu_B": 0, "new_bonds_angstrom": {"N38–H293": 1.03}}]}}, {"charge": "0", "formation_energy_eV": {"HSE06": 3.01, "HISS": 3.13, "r²SCAN": 2.92}, "in_HSE06": {"net_spin_moment_mu_B": 1, "atoms": [{"atom": "H293", "bonds_angstrom": {}, "iao_charge": 0.05}], "largest_move_of_a_host_atom_angstrom": {"within 5 Å": 0.03, "beyond": 0.01}, "hirshfeld_spins": {"H293": 0.36, "N65": 0.07, "N66": 0.06, "N71": 0.06}, "hyperfine_couplings_MHz": [{"atom": "H293", "isotope": "H-1", "isotropic": 1189.6, "principal_values": [1188.2, 1189.5, 1191.2]}, {"atom": "Ga56", "isotope": "Ga-69", "isotropic": -76.9, "principal_values": [-81.0, -80.8, -68.8]}, {"atom": "N65", "isotope": "N-14", "isotropic": 20.1, "principal_values": [16.2, 16.2, 27.9]}, {"atom": "N66", "isotope": "N-14", "isotropic": 16.2, "principal_values": [13.0, 13.0, 22.7]}], "localised_orbitals": [{"eV": 0.2, "spin": "up", "filling": 1.0, "share_on_the_near_atoms": 0.58, "largest_shares": {"H293": 0.24, "N65": 0.08, "N71": 0.07, "N66": 0.06}}, {"eV": 2.92, "spin": "down", "filling": 0.0, "share_on_the_near_atoms": 0.8, "largest_shares": {"H293": 0.43}}], "included_correction_for_periodic_images_eV": 0.0, "near_atoms_angstrom": {"H293": [0.0, 0.0, 0.0], "Ga50": [-0.41, -1.75, -0.95], "Ga56": [1.78, 0.52, -0.87], "Ga51": [-1.31, 1.29, -0.9], "N65": [-0.42, -1.78, 1.04], "N66": [-1.32, 1.32, 1.07], "N71": [1.81, 0.54, 1.09], "N39": [0.48, 1.82, -1.53], "N36": [-1.77, -0.48, -1.59], "N38": [1.39, -1.26, -1.56], "Ga81": [-1.73, -0.48, 1.68], "Ga83": [1.35, -1.27, 1.69], "Ga84": [0.46, 1.81, 1.7], "Ga48": [-3.5, -0.96, -0.91], "N63": [-3.5, -0.98, 1.04], "Ga53": [2.67, -2.54, -0.9], "Ga57": [0.91, 3.6, -0.87]}}, "change of HSE06's formation energy in a cell of twice the area, eV": 0.0}, {"charge": "−1", "formation_energy_eV": {"HSE06": 5.01, "HISS": 5.54, "r²SCAN": 4.39}, "in_HSE06": {"net_spin_moment_mu_B": 0, "atoms": [{"atom": "H293", "bonds_angstrom": {"Ga50": 1.824, "Ga56": 1.829, "Ga51": 1.846}, "bond_angles_degrees": [108.0, 108.4, 108.8], "iao_charge": -0.25}], "new_bonds_angstrom": {"Ga50–H293": 1.82, "Ga51–H293": 1.85, "Ga56–H293": 1.83}, "largest_move_of_a_host_atom_angstrom": {"within 5 Å": 0.13, "beyond": 0.07}, "localised_orbitals": [{"eV": 1.44, "spin": "both", "filling": 1.0, "share_on_the_near_atoms": 0.8, "largest_shares": {"H293": 0.35, "N36": 0.08, "N38": 0.07, "N39": 0.07}}], "included_correction_for_periodic_images_eV": 0.11, "near_atoms_angstrom": {"H293": [0.01, 0.01, -0.23], "Ga50": [-0.39, -1.64, -0.9], "Ga56": [1.67, 0.49, -0.83], "Ga51": [-1.23, 1.22, -0.87], "N65": [-0.43, -1.81, 1.09], "N66": [-1.34, 1.34, 1.11], "N71": [1.83, 0.54, 1.13], "Ga81": [-1.71, -0.48, 1.67], "Ga83": [1.34, -1.26, 1.68], "Ga84": [0.45, 1.79, 1.69], "N39": [0.49, 1.89, -1.58], "N36": [-1.83, -0.49, -1.65], "N38": [1.44, -1.3, -1.61], "Ga48": [-3.51, -0.97, -0.92], "N63": [-3.5, -0.98, 1.04], "Ga53": [2.68, -2.55, -0.92], "Ga57": [0.91, 3.62, -0.88]}}, "change of HSE06's formation energy in a cell of twice the area, eV": -0.01, "higher_forms_without_the_electronic_search": {"r²SCAN": [{"eV_higher": 0.09, "net_spin_moment_mu_B": 0, "new_bonds_angstrom": {"Ga46–H293": 1.84, "Ga51–H293": 1.81, "Ga57–H293": 1.82}}, {"eV_higher": 0.12, "net_spin_moment_mu_B": 0, "new_bonds_angstrom": {"Ga56–H293": 1.83, "Ga57–H293": 1.8, "Ga59–H293": 1.87}}]}}], "agreement_of_the_functionals": {"formation_energies_of_one_sign": "3 of 3"}, "run_times": ["r²SCAN relaxation in our DFT code, 19 runs (292 to 293 atoms): 60 to 903 s each on 16 vCPUs (AMD EPYC, Intel Xeon).", "search of the defect's forms with the learned potential PET-MAD, 2 runs (293 atoms): 430 to 725 s each on 16 vCPUs (AMD EPYC, Intel Xeon).", "r²SCAN single point with a search for lower states in our DFT code, 4 runs (292 to 293 atoms): 124 to 408 s each on 16 vCPUs (AMD EPYC, Intel Xeon).", "r²SCAN rough single points on the proposed forms in our DFT code, 8 runs (293 atoms): 112 to 339 s each on 16 vCPUs (AMD EPYC, AMD EPYC 9755, AMD EPYC 9R45, Intel Xeon).", "relaxations with a learned potential, and not DFT, 6 runs (293 atoms): 7 to 16 s each on one shared H100.", "r²SCAN relaxation in our DFT code, 9 runs (293 atoms): 12 to 22 s each on one H100.", "HSE06 relaxation in our DFT code (292 atoms): 520 s on 16 vCPUs (AMD EPYC).", "HSE06 single point with a search for lower states in our DFT code, 3 runs (292 to 293 atoms): 599 to 1,876 s each on 32 vCPUs (AMD EPYC, Intel Xeon).", "HSE06 relaxation in our DFT code, 7 runs (293 to 585 atoms): 17 to 72 s each on one H100.", "HSE06 single point with a search for lower states in our DFT code, 3 runs (293 atoms): 39 to 43 s each on one H100.", "HISS single point with a search for lower states in our DFT code, 4 runs (292 to 293 atoms): 620 to 1,905 s each on 32 vCPUs (AMD EPYC, Intel Xeon).", "TASK single point with a search for lower states in our DFT code, 4 runs (292 to 293 atoms): 135 to 442 s each on 16 vCPUs (AMD EPYC, Intel Xeon)."]}